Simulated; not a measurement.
{"formula": "C10H8ClN", "space_group": "Pca2_1", "property": "orbital make-up of the electronic states", "method": {"name": "r²SCAN+rVV10, with Löwdin's projections of the states", "program": "our DFT code", "known_error": "In our tests on 61 crystals, our DFT code and VASP agreed within 0.05 eV on a centre and 1 point on a share nine times in ten, but another choice of orbitals often changes a share by 10 to 60% of itself, and typically moves a centre by 0.1 eV, or by 0.3 for an early metal's d and 0.7 for a metal's p."}, "notes": ["Our DFT code projects the states on free atoms' orbitals, made orthogonal by Löwdin's method, and our own script averages over energy, so counts and shares are approximate.", "A shell's centre is the mean energy of the middle 80% of its filled states, over all its element's atoms, and its marks are the means around their 10% and 90% points. Its count includes its share of the bonds, so a formally empty shell has one too.", "What a shell has below the lowest energy that is counted, as in the 2s bands of N, O and F, is left out, so its count can be short.", "Energies are from the valence-band top, and states are counted down to −12 eV. A shell may have gaps between its marks, so its centre is a mean and needn't be a level. Weight in a distant band can pull a mark far out, and the centre too.", "The shares of the highest filled and the lowest empty state are means over any states that are degenerate with them. Those within 0.3 eV can differ, since a flatter band nearby can outweigh that state.", "The rest of the states lies in shells that aren't named, such as most elements' outer s, or in no orbital, as between the atoms.", "The remaining notes are on the crystal's structure and ground state.", "In a crystal of molecules, the gap in r²SCAN+rVV10 was typically 35 to 45% narrower than by G₀W₀ in our tests."], "values": {"filled_shells": {"C 2p": {"electrons_per_atom": 2.8, "centre_eV": -4.65, "lower_mark_eV": -9.0, "upper_mark_eV": -0.9}, "H 1s": {"electrons_per_atom": 0.7, "centre_eV": -5.26, "lower_mark_eV": -9.4, "upper_mark_eV": -3.1}, "N 2p": {"electrons_per_atom": 3.6, "centre_eV": -3.18, "lower_mark_eV": -9.0, "upper_mark_eV": -0.4}, "Cl 3p": {"electrons_per_atom": 5.1, "centre_eV": -3.01, "lower_mark_eV": -6.2, "upper_mark_eV": -1.3}}, "shares_within_0.3_eV_of_the_valence_band_top_percent": {"C 2p": 74, "Cl 3p": 14, "N 2p": 9, "H 1s": 1, "the rest": 1}, "shares_within_0.3_eV_of_the_conduction_band_bottom_percent": {"C 2p": 79, "N 2p": 14, "H 1s": 2, "Cl 3p": 1, "the rest": 4}, "shares_of_the_highest_filled_state_percent": {"C 2p": 74, "Cl 3p": 12, "N 2p": 12, "H 1s": 1, "the rest": 1}, "shares_of_the_lowest_empty_state_percent": {"C 2p": 80, "N 2p": 13, "H 1s": 2, "Cl 3p": 1, "the rest": 4}}, "structure": {"cell": {"a": 12.311, "b": 5.017, "c": 13.023}, "sites": [["C", "4a", 0.0687, 0.1472, 0], ["C", "4a", 0.0712, 0.0946, 0.1059], ["C", "4a", 0.1048, 0.3203, 0.3618], ["C", "4a", 0.1339, 0.0065, 0.9339], ["C", "4a", 0.1402, 0.9045, 0.1448], ["C", "4a", 0.1584, 0.4211, 0.5448], ["C", "4a", 0.1695, 0.4751, 0.4384], ["C", "4a", 0.2049, 0.8044, 0.9698], ["C", "4a", 0.208, 0.759, 0.078], ["C", "4a", 0.2188, 0.5628, 0.614], ["H", "4a", 0.0148, 0.2984, 0.97], ["H", "4a", 0.018, 0.2072, 0.1561], ["H", "4a", 0.0192, 0.3797, 0.3629], ["H", "4a", 0.1072, 0.1073, 0.3789], ["H", "4a", 0.102, 0.2677, 0.5697], ["H", "4a", 0.1366, 0.3545, 0.2851], ["H", "4a", 0.1448, 0.8635, 0.2265], ["H", "4a", 0.2124, 0.5292, 0.6961], ["N", "4a", 0.2343, 0.6628, 0.4024], ["Cl", "4a", 0.1274, 0.0732, 0.8035]], "relaxed_in": "r²SCAN+rVV10", "starting_structure": "a measured one from the Crystallography Open Database"}, "ground_state": {"method": "r²SCAN+rVV10", "program": "our DFT code", "energy_above_hull_meV_per_atom": 237, "magnetic_order": "none"}, "notes_on_the_results": {"notes": ["The remaining notes are on the crystal's structure and ground state.", "Its volume ends 5% smaller than in the measured structure from which it began. The calculation leaves out thermal and zero-point expansion."]}, "run_times": {"this_property": ["Our DFT code, r²SCAN+rVV10 single point with density of states (80 atoms, 45 k-points, 275-point k-mesh for the density of states): 4.2 min on 16 vCPUs (Intel Xeon)."]}}